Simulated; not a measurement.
{"formula": "TmCoSn", "space_group": "Pnma", "property": "Mössbauer parameters", "of": {"nucleus": "119Sn"}, "method": {"name": "r²SCAN", "program": "our DFT code", "known_error": "In our tests its isomer shifts missed 27 measured ones by 0.12 mm/s on average, and its splittings were typically a quarter off, and too large for tin(II)."}, "notes": ["The parameters are for atoms at rest. Velocities are for the γ ray of 23.87 keV. The splitting has the sign of eQVzz, for the excited level's tabulated quadrupole moment Q of −132 mb (Stone, IAEA, INDC(NDS)-0833, 2021).", "The hyperfine field rests on the calculated magnetic order, leaves out its orbital and dipolar parts, and isn't given as a value. At Sb in Pd₂MnSb it was 15% too large (Phys. Rev. C 13, OSTI 7362589).", "The isomer shift is against CaSnO₃ or SnO₂, from the density at the nucleus by a straight line that is fitted to the measured shifts of 27 sites. How well it ranks similar crystals hasn't been tested. Any hyperfine field from the 4f moments of Tm is left out.", "Spin–orbit coupling is left out, which can move the gradients at and beside Sn. In our tests it moved some heavy elements' by next to nothing, and Bi's in Bi₂Se₃ by over half.", "The gradients are those of the magnetic state, whose order, uneven filling of the orbitals or slight distortion can give a site a gradient or an asymmetry that the structure's symmetry forbids.", "The remaining notes are on the crystal's structure and ground state.", "Tm is calculated as trivalent, with its 4f electrons held in the core, so their moment and levels are left out. Its PAW file is pslibrary's, regenerated with an added f projector that was set by agreement with VASP.", "r²SCAN puts the magnetic metals Cr, Fe and Co too low in energy beside many of their compounds, so one that has been made can seem unstable, most of all where that element is among its competing phases.", "The ground state's values with spin–orbit coupling are our DFT code's without it, plus the changes that VASP finds in r²SCAN, since our DFT code can't add it with our PAW files that hold 4f electrons in the core.", "r²SCAN can give a metal moments that are too large, or that the real one lacks, and can choose the wrong order."], "caution": "The crystal's structure or ground state is in some doubt; see the notes after the results.", "values": {"sites": {"Sn": {"isomer_shift_mm_per_s": 1.6, "quadrupole_splitting_mm_per_s": -0.52, "Vzz_1e21_V_per_m2": 6.09, "asymmetry": 0.46, "Vzz_axis": "at 84° to its shortest bond (to Co)", "contact_hyperfine_field_T": null}}}, "structure": {"cell": {"a": 7.197, "b": 4.545, "c": 7.403}, "sites": [["Tm", "4c", 0.0227, 0.25, 0.2146], ["Co", "4c", 0.3418, 0.25, 0.9345], ["Sn", "4c", 0.2118, 0.25, 0.6024]], "relaxed_in": "r²SCAN", "starting_structure": "a calculated one from the Materials Project"}, "ground_state": {"method": "r²SCAN", "program": "our DFT code", "energy_above_hull_meV_per_atom": 14, "magnetic_order_without_4f_moments": "antiferromagnetic"}, "notes_on_the_results": {"notes": ["At Sn the calculation gives a contact hyperfine field of size 5.9 T.", "By Löwdin's projections, Sn's valence shell holds 1.33 s and 3.30 p electrons, of which the p orbital along the axis of Vzz holds 1.09 electrons, and the two across it 1.11 each on average. These counts move charge from anions to cations, so they compare only between sites with like neighbours, and to about 0.03 electron. In our tests an imbalance of under 0.2 electron followed the gradient poorly. In a few test crystals an s electron was worth about +3.6 mm/s of shift, and a p electron −0.4.", "The remaining notes are on the crystal's structure and ground state.", "Learned potentials relaxed some other structures of this formula and put them higher, and DFT didn't calculate them, so one may still be lower.", "A non-collinear magnetic order, of which none was calculated, is likely to be lower."]}, "run_times": {"this_property": ["Our DFT code, r²SCAN single point with electric field gradients, 2 runs (12 atoms, spin-polarised): 64 s (350 k-points) and 2.2 min (770 k-points) on 16 vCPUs (AMD EPYC).", "Our DFT code, r²SCAN single point (12 atoms, 350 k-points, spin-polarised): 2.1 min on 16 vCPUs (AMD EPYC).", "Together these used 87 vCPU-minutes."]}}